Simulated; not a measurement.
{"formula": "VCo2Ir", "space_group": "P4/mmm", "property": "magnetic ground state among collinear orders", "method": {"name": "r²SCAN", "program": "dft", "known_error": "On metals of V to Ni other than oxides and halides in our tests, it told rightly whether a magnet has a net moment or is an antiferromagnet in 82 of 96, made strong magnets' net moments 14% too large on average, and gave moments to 13 of 22 that have no magnetic order. Its competing phases and elements may have used any of our builds. Put on one zero, their energies agreed within 0.13 meV per atom in nine of ten, but about one magnetic run in fifty ended in another state."}, "notes": ["The moments are spins alone, and a site's is that within a sphere whose radius is about 0.4 of its atom's shortest bond.", "The values with spin–orbit coupling rest on a further run, with no atom moved and the spins started along c. All the others leave it out.", "Moments that are too large can reverse the polarisation's sign, as they do in iron.", "r²SCAN puts the magnetic metals Cr, Fe and Co too low in energy beside many of their compounds, so one that has been made can seem unstable, most of all where that element is among its competing phases.", "In our tests r²SCAN made most magnetic metals' net moments too large, a few by over half. A weak moment can be several times too large, and even a large one may not be real."], "caution": "Some of these results are doubtful; see the notes after them.", "structure": {"cell": {"a": 3.624, "c": 3.666}, "sites": [["V", "1a", 0, 0, 0], ["Co", "2e", 0, 0.5, 0.5], ["Ir", "1c", 0.5, 0.5, 0]], "relaxed_in": "r²SCAN", "starting_structure": "a calculated one from the Alexandria database"}, "values": {"magnetic_order": "ferrimagnetic", "kind_of_order_is_decided_in_this_method": true, "net_moment_μB_per_formula_unit": 1.72, "magnetisation_T": 0.42, "site_moments_μB": {"V": -0.99, "Co": 1.4, "Ir": 0.23}, "spin_polarisation_at_fermi_level_percent": -73, "with_spin_orbit": {"sizes_of_spin_moments_μB": {"V": 0.97, "Co": 1.39, "Ir": 0.22}, "net_spin_moment_μB_per_formula_unit": 1.7}, "without_it_on_the_same_k_points": {"sizes_of_spin_moments_μB": {"V": 0.99, "Co": 1.4, "Ir": 0.23}, "net_spin_moment_μB_per_formula_unit": 1.71}, "list_of_orders": [{"order": "the ground state's order (spins opposed in none of the Co–Co pairs at 2.56 Å, all of the Co–V pairs at 2.58 Å, none of the Co–Co pairs at 3.62 Å and none at 3.67 Å)", "energy_meV_per_magnetic_atom": 0}, {"order": "spins opposed in all of the Co–Co pairs at 2.56 Å, none at 3.62 Å and none at 3.67 Å (no moment on V)", "energy_meV_per_magnetic_atom": 25}, {"order": "spins opposed in all of the Co–Co pairs at 2.56 Å, none at 3.62 Å and all at 3.67 Å (no moment on V)", "energy_meV_per_magnetic_atom": 26}]}, "ground_state": {"method": "r²SCAN", "program": "dft", "energy_above_hull_meV_per_atom": 79}, "notes_on_the_results": {"notes": ["By their coarse meshes of k-points, the list's energies can be several meV off.", "The polarisation is averaged over about 0.1 eV, and is negative since it favours the minority spin.", "Spins are opposed in all of the Co–V pairs at 2.58 Å and in none of the Co–Co pairs at 3.62 Å.", "This is the lowest state found from ten collinear starts. The list's distances and energies, per V or Co atom, are from rougher runs with fewer k-points, on the structure relaxed from parallel spins. Some spins of a parallel start turned over by themselves, so there is no relaxed parallel state to compare with. The list leaves out further states, from +28 up."]}}